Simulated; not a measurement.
{"formula": "Li8Ta2O9", "space_group": "P-1", "property": "point defect", "of": {"defect": "Mg on Li's site", "site": ["Li", "2i", 0.287, 0.6269, 0.0493]}, "method": {"name": "HSE06 supercell at one k-point, with the atoms held where r²SCAN left them after a search in PBEsol, and corrected for its size", "program": "VASP 6.6.1, with our DFT code for the band gap and the permittivities, and pydefect 0.10.1 for the correction", "known_error": "Twenty donors' levels were 0.13 eV from measured ones on average, but the eight deeper than 0.1 eV were 0.3 off and the worst 1.2."}, "notes": ["Only the nearest neighbours are listed, so longer bonds may be left out.", "In such a compound of Ta, HSE06's gap may be too wide as well as too narrow, and the levels' depths err with it.", "The remaining notes are on the crystal's structure and ground state.", "In a wide-gap oxide of Ti, V, Nb, Ta, Mo or W, the gap in r²SCAN is typically 0 to 15% below the measured edge of absorption, by our tests."], "caution": "Some of these results are doubtful; see the notes after them.", "structure": {"cell": {"a": 5.846, "b": 8.753, "c": 15.172, "alpha": 87.21, "beta": 79.21, "gamma": 70.63}, "sites": [["Li", "2i", 0.0259, 0.1259, 0.0415], ["Li", "2i", 0.0695, 0.6217, 0.4637], ["Li", "2i", 0.0909, 0.878, 0.7354], ["Li", "2i", 0.0976, 0.4095, 0.1404], ["Li", "2i", 0.1726, 0.6242, 0.237], ["Li", "2i", 0.1753, 0.8704, 0.5369], ["Li", "2i", 0.2061, 0.3729, 0.9603], ["Li", "2i", 0.242, 0.9095, 0.3479], ["Li", "2i", 0.287, 0.6269, 0.0493], ["Li", "2i", 0.2897, 0.3757, 0.764], ["Li", "2i", 0.3292, 0.1295, 0.4459], ["Li", "2i", 0.3716, 0.8388, 0.1587], ["Li", "2i", 0.4188, 0.379, 0.5219], ["Li", "2i", 0.4405, 0.877, 0.9794], ["Li", "2i", 0.4481, 0.1237, 0.2623], ["Li", "2i", 0.4727, 0.6602, 0.6468], ["Ta", "2i", 0.0077, 0.375, 0.3487], ["Ta", "2i", 0.1403, 0.1231, 0.8558], ["Ta", "2i", 0.2427, 0.129, 0.6391], ["Ta", "2i", 0.391, 0.6254, 0.8543], ["O", "2i", 0.0223, 0.355, 0.857], ["O", "2i", 0.0361, 0.1384, 0.5549], ["O", "2i", 0.0408, 0.874, 0.2524], ["O", "2i", 0.1021, 0.3766, 0.6591], ["O", "2i", 0.1005, 0.6351, 0.9401], ["O", "2i", 0.1304, 0.1434, 0.3433], ["O", "2i", 0.1459, 0.8889, 0.0632], ["O", "2i", 0.194, 0.6238, 0.7496], ["O", "2i", 0.205, 0.3852, 0.4359], ["O", "2i", 0.2641, 0.8733, 0.8414], ["O", "2i", 0.277, 0.6128, 0.5605], ["O", "2i", 0.3088, 0.3724, 0.247], ["O", "2i", 0.3413, 0.1117, 0.9426], ["O", "2i", 0.3591, 0.8968, 0.6425], ["O", "2i", 0.4217, 0.1255, 0.7501], ["O", "2i", 0.4231, 0.3627, 0.0569], ["O", "2i", 0.4753, 0.8556, 0.441], ["O", "2i", 0.4886, 0.6056, 0.1559]], "relaxed_in": "r²SCAN", "starting_structure": "a guess, made by putting other elements into another crystal's structure, and relaxing or resizing it with learned potentials"}, "values": {"host_band_gap_eV": 5.57, "stable_charges": [1, 0], "further_charges_may_be_stable": true, "transition_levels": [{"charges": "+1/0", "above_valence_band_eV": null, "below_conduction_band_eV": null}]}, "ground_state": {"method": "r²SCAN", "program": "our DFT code", "energy_above_hull_meV_per_atom": 0, "magnetic_order": "none"}, "notes_on_the_results": {"notes": ["Charges from +1 to −1 were calculated, in a supercell of 152 atoms whose images lie 8.8 Å apart. There, at one mean-value k-point, away from Γ, VASP relaxed twelve defect structures with PBEsol, and then, with r²SCAN, the best at each charge that the defect held. A relaxation stops, often at its first step in the second functional, once it is predicted to gain under 4 meV more in the first or 8 meV in the second, and that gain is counted. One that runs out of steps may have up to 50 meV left. The size correction (after Kumagai and Oba) uses a static permittivity of 15.5 to 18.0 by axis. Of three sites it is on the one that is lowest at a charge of +1, by 0.21 and 0.54 eV in PBEsol. Its other charges were started only there, and on another site its levels may differ. Of the 16 sites that Li has, only three were calculated.", "VASP then ran HSE06 on two of the defect's structures and on the perfect cell, with the atoms held. Those are the states that were stable in r²SCAN or might become so, and the hybrid hasn't tested any other charge. The valence-band top is the perfect cell's highest level, moved by r²SCAN's step from its k-point to the true top, and the gap of 5.6 eV is HSE06's by our DFT code. These values leave out spin–orbit coupling, which narrows the ground state's gap by 0.03 eV.", "As the Fermi level rises through the gap, the defect's charge goes from +1 to 0. (+1/0) isn't settled: at a charge of 0, the study in r²SCAN, with self-interaction taken out, traps its electron, and the hybrid binds it less than that study does, and by under 0.6 eV if at all, on a structure from that study. It isn't known whether the defect can turn negative.", "Counting from the valence-band top, the study from r²SCAN's energies, in the same gap, has (+1/0) at 4.77 eV. That study's energy at a charge of 0 isn't plain r²SCAN's, whose self-interaction tends to spread a carrier. The trapped electron's energy is taken from its orbital, as calculated in the same structure without that carrier.", "At a charge of +1, it has 6 O at 2.05 to 2.12 Å, where Li had 6 O at 2.05 to 2.19 Å.", "With self-interaction taken out, the study in r²SCAN traps an electron 0.79 eV from the conduction-band bottom, at a charge of 0. Methods can differ by half an eV or more on such a carrier, even on one structure.", "At a charge of −1 the extra electrons spread widely from each of the search's usual starting structures that settled in PBEsol, whose conduction band lies too low. So four distorted starting structures were relaxed again at a k-point where that band lies 0.15 eV higher. None gave a settled structure with those electrons localised in the gap. A DX centre isn't ruled out.", "These further numbers aren't settled. A state at a charge of 0 isn't counted, since a carrier is bound less than in r²SCAN with its self-interaction taken out. If it is counted, then by HSE06's own states, at +1 and 0, (+1/0) lies 0.25 eV below the conduction-band bottom.", "No starting structure put a second electron into the first one's distortion, so a state with two may lie lower than any here, which would deepen its level or add one."]}, "run_times": {"this_property": ["Our DFT code, r²SCAN single point (76 atoms, 16 k-points): 16 s on 16 vCPUs (AMD EPYC).", "Our DFT code, HSE06 single point with band energies (76 atoms, 12 k-points, bands at 6 k-points): 6.6 min on 32 vCPUs (AMD EPYC).", "Our DFT code, r²SCAN single point with band energies (76 atoms, 30 k-points, bands at 4 k-points): 20 s on 16 vCPUs (AMD EPYC).", "Our DFT code, r²SCAN DFPT Γ-point phonons, permittivity and Born charges with their ground state (76 atoms, 16 k-points, further k-points of its own for the field's response): 7.3 min on 16 vCPUs (AMD EPYC).", "pydefect, finite-size charge corrections, 20 runs: 3 to 11 s each on 4 vCPUs (AMD EPYC), summing to 87 s.", "Its runs, timed or not, include those on the perfect crystal, and the semilocal search for the defect's structures."]}}